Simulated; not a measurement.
{"formula": "RbLiAc2S4", "space_group": "Cmcm", "property": "relaxed structure and formation energy", "method": {"name": "r²SCAN+rVV10", "program": "dft", "known_error": "On compounds with a large volume per atom in our tests, it missed measured formation enthalpies by 0.06 eV per atom and volumes by 1.7% on average."}, "notes": ["A learned potential took the relaxation's first steps, and DFT finished it. No distortion of lower symmetry was looked for, except any that an order of spins or orbitals brings, so the crystal may be unstable against one.", "The values with spin–orbit coupling rest on a further run, with no atom moved. All the others leave it out.", "The hull is built from a list of measured and predicted phases of these elements, in the same method. Most of those were relaxed by a learned potential and then loosely by DFT, which in a few left the potential's cell as it was.", "A label such as S1 counts that element's sites, in the structure's order.", "The formation energy is relative to bcc Rb, bcc Li, fcc Ac and orthorhombic S₈.", "Our list of phases has no other structure of this formula, so none was compared.", "Actinium has no stable isotope, so this crystal is radioactive.", "The gap in r²SCAN+rVV10 is typically 20 to 30% too narrow, by our tests."], "structure": {"cell": {"a": 4.367, "b": 14.518, "c": 14.778}, "sites": [["Rb", "4c", 0, 0.1058, 0.25], ["Li", "4c", 0, 0.8329, 0.25], ["Ac", "8f", 0, 0.3665, 0.06], ["S", "4a", 0, 0, 0], ["S", "4c", 0, 0.4214, 0.25], ["S", "8f", 0, 0.2603, 0.6127]], "relaxed_in": "r²SCAN+rVV10", "before_relaxation": {"source": "a calculated one from the Alexandria database", "space_group": "Cmcm", "cell": {"a": 4.393, "b": 14.679, "c": 14.873}, "sites": [["Rb", "4c", 0, 0.1047, 0.25], ["Li", "4c", 0, 0.8325, 0.25], ["Ac", "8f", 0, 0.3665, 0.0596], ["S", "4a", 0, 0, 0], ["S", "4c", 0, 0.4189, 0.25], ["S", "8f", 0, 0.2584, 0.6108]]}}, "values": {"formation_energy_eV_per_atom": -2.152, "energy_above_hull_meV_per_atom": 26, "cohesive_energy_eV_per_atom": 4.96, "band_gap_eV": 2.52, "gap_is_direct": false, "least_direct_gap_eV": 2.56, "density_g_per_cm3": 4.78, "volume_Å3_per_atom": 29.28, "magnetic_order": "none", "formation_energy_with_spin_orbit_eV_per_atom": -2.149, "band_gap_with_spin_orbit_eV": 2.52, "least_direct_gap_with_spin_orbit_eV": 2.56, "dimensions_of_bonding": 3, "is_polar": false, "nearest_neighbours_Å": {"Li–S": 2.44, "Ac–S": 2.92, "Rb–S": 3.45}, "neighbours": {"Rb": "8 S (2 at 3.45, 4 at 3.56 and 2 at 4.00 Å) and 3 Li (2 at 3.95 and 1 at 3.96 Å) [1 more S at 4.58 Å]", "Li": "4 S (2 at 2.44 and 2 at 2.53 Å) [LiS₄ tetrahedron, angles 106 to 119°]", "Ac": "6 S at 2.92 to 3.05 Å [AcS₆ octahedron, angles 84 to 96°]", "S1": "4 Ac at 3.05 Å and 2 Rb at 4.00 Å", "S2": "2 Li at 2.53 Å (119° apart), 2 Ac at 2.92 Å and 2 Rb at 3.45 Å", "S3": "1 Li at 2.44 Å, 3 Ac (2 at 2.96 and 1 at 2.98 Å) and 2 Rb at 3.56 Å"}, "shortest_distances_of_other_pairs_Å": {"Li–Ac": 3.59}, "lowest_mixture_of_other_formulas": [{"formula": "LiAcS2", "space_group": "P2_1/c", "share_of_atoms": 0.5, "formation_energy_eV_per_atom": -2.171, "structure_is_from": "Alexandria"}, {"formula": "RbAcS2", "space_group": "R-3m", "share_of_atoms": 0.5, "formation_energy_eV_per_atom": -2.184, "structure_is_by_analogy": true}], "energy_above_that_mixture_meV_per_atom": 26}, "notes_on_the_results": {"notes": ["Through its 4 S, Li shares edges with 4 Ac, and corners with 2 Li (Li–S–Li 119°) and 2 Ac. Through its 6 S, Ac shares edges with 2 Li and 5 Ac, and corners with 1 Li and 3 Ac (Ac–S–Ac 148 to 180°). That count leaves out Rb.", "No moments survive from a start with parallel spins.", "The band gap is indirect, from a point near k = (0, 1, 0.33) to the zone-boundary point k = (0, 1, 0). At their nearest, the two edges' k-points lie 0.14 Å⁻¹ apart. The least direct gap lies at a point near k = (0, 1, 0.22). Here k is in the reciprocal axes of the conventional cell."]}, "run_times": {"relaxation_and_ground_state": ["The learned potential PET-MAD, first guess at the structure, which DFT may not use (16 atoms): 9 s on 4 vCPUs (AMD EPYC).", "r²SCAN+rVV10 single point, 3 runs (16 atoms): from 34 s (12 k-points) to 2.2 min (24 k-points, spin-polarised) on 4 vCPUs (Intel Xeon), summing to 4.2 min.", "r²SCAN+rVV10 relaxation (16 atoms, 24 k-points, 7 steps): 1.9 min on 16 vCPUs (Intel Xeon).", "r²SCAN+rVV10 single point with band energies, 2 runs (16 atoms, 24 k-points): 21 s (bands at 15 k-points) and 29 s (bands at 60 k-points) on 16 vCPUs (Intel Xeon).", "r²SCAN+rVV10+SOC single point with band energies (16 atoms, 12 k-points, bands at 13 k-points): 2.1 min on 16 vCPUs (Intel Xeon).", "Together these used 95 vCPU-minutes."]}}